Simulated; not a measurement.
{"formula": "Sc2HfPd5", "space_group": "Pbam", "property": "relaxed structure and formation energy", "method": {"name": "r²SCAN", "program": "dft", "known_error": "On alloys and other crystals with few anions or none in our tests, it missed measured formation enthalpies by 0.05 eV per atom and volumes by 1.5% on average. Its competing phases and elements may have used any of our builds. Put on one zero, their energies agreed within 0.13 meV per atom in nine of ten, but about one magnetic run in fifty ended in another state."}, "notes": ["A learned potential took the relaxation's first steps, and DFT finished it. No distortion of lower symmetry was looked for, except any that an order of spins or orbitals brings, so the crystal may be unstable against one.", "The values with spin–orbit coupling rest on a further run, with no atom moved. All the others leave it out.", "The hull is built from a list of measured and predicted phases of these elements, in the same method. Most of those were relaxed by a learned potential and then loosely by DFT, which in a few left the potential's cell as it was.", "In our tests the cohesive energies of 22 transition metals missed by 0.4 eV per atom on average, and a compound carries its elements' errors in proportion.", "The states at the Fermi level are averaged over about 0.1 eV.", "A label such as Pd1 counts that element's sites, in the structure's order.", "The formation energy is relative to hcp Sc (ferromagnetic in r²SCAN, unlike the real metal; the moments lower that metal by about 40 meV per Sc atom), hcp Hf and fcc Pd (ferromagnetic in r²SCAN, unlike the real metal; the moments lower that metal by about 10 meV per Pd atom).", "Our list of phases has no other structure of this formula, so none was compared."], "structure": {"cell": {"a": 5.6, "b": 10.814, "c": 4.488}, "sites": [["Sc", "4g", 0.153, 0.3546, 0], ["Hf", "2b", 0, 0, 0.5], ["Pd", "2d", 0, 0.5, 0.5], ["Pd", "4g", 0.1687, 0.1036, 0], ["Pd", "4h", 0.1259, 0.7518, 0.5]], "relaxed_in": "r²SCAN", "before_relaxation": {"source": "a calculated one from the Alexandria database", "space_group": "Pbam", "cell": {"a": 5.626, "b": 10.83, "c": 4.554}, "sites": [["Sc", "4g", 0.1505, 0.3552, 0], ["Hf", "2b", 0, 0, 0.5], ["Pd", "2d", 0, 0.5, 0.5], ["Pd", "4g", 0.1656, 0.1031, 0], ["Pd", "4h", 0.135, 0.7522, 0.5]]}}, "values": {"formation_energy_eV_per_atom": -0.843, "energy_above_hull_meV_per_atom": 52, "cohesive_energy_eV_per_atom": 5.21, "band_gap_eV": 0.0, "states_at_fermi_level_per_eV_per_atom": 0.54, "unenhanced_sommerfeld_coefficient_mJ_per_K2_per_mol_of_atoms": 1.26, "density_g_per_cm3": 9.78, "volume_Å3_per_atom": 16.99, "magnetic_order": "none", "formation_energy_with_spin_orbit_eV_per_atom": -0.841, "band_gap_with_spin_orbit_eV": 0.0, "states_at_fermi_level_with_spin_orbit_per_eV_per_atom": 0.54, "dimensions_of_bonding": 3, "is_polar": false, "nearest_neighbours_Å": {"Hf–Pd": 2.68, "Sc–Pd": 2.72}, "neighbours": {"Sc": "10 Pd at 2.72 to 2.97 Å, 2 Hf at 3.36 Å and 3 Sc (1 at 3.58 and 2 at 3.60 Å)", "Hf": "10 Pd (8 at 2.68 to 2.80 and 2 at 3.44 Å) and 4 Sc at 3.36 Å", "Pd1": "2 Hf at 2.80 Å, 6 Pd (2 at 2.81 and 4 at 3.12 Å) and 4 Sc at 2.87 Å", "Pd2": "2 Hf at 2.68 Å, 4 Sc at 2.72 to 2.92 Å and 7 Pd at 2.93 to 3.19 Å", "Pd3": "2 Hf at 2.77 and 3.44 Å, 4 Sc (2 at 2.79 and 2 at 2.97 Å) and 8 Pd at 2.80 to 3.40 Å"}, "lowest_mixture_of_other_formulas": [{"formula": "HfPd3", "space_group": "P6_3/mmc", "share_of_atoms": 0.5, "formation_energy_eV_per_atom": -0.881, "structure_is_from": "the Materials Project"}, {"formula": "ScPd", "space_group": "Pm-3m", "share_of_atoms": 0.5, "formation_energy_eV_per_atom": -0.908, "structure_is_from": "the Materials Project"}], "energy_above_that_mixture_meV_per_atom": 52}, "notes_on_the_results": {"notes": ["No lower state came from starting with parallel spins."]}, "run_times": {"relaxation_and_ground_state": ["The learned potential PET-MAD, first guess at the structure, which DFT may not use (16 atoms): 14 s on 4 vCPUs (AMD EPYC).", "r²SCAN single point, 2 runs (16 atoms): 23 s (120 k-points, light settings) and 36 s (40 k-points, spin-polarised) on 4 vCPUs (Intel Xeon).", "r²SCAN single point, 3 runs (16 atoms): from 20 s (336 k-points) to 25 s (120 k-points, spin-polarised, light settings) on 16 vCPUs (Intel Xeon), summing to 68 s.", "r²SCAN relaxation (16 atoms, 144 k-points, 6 steps): 29 s on 16 vCPUs (Intel Xeon).", "r²SCAN single point with band energies (16 atoms, 168 k-points, bands at 177 k-points): 35 s on 16 vCPUs (Intel Xeon).", "r²SCAN single point with density of states (16 atoms, 64 k-points, 512-point k-mesh for the density of states): 36 s on 16 vCPUs (Intel Xeon).", "r²SCAN+SOC single point with density of states (16 atoms, 64 k-points, 512-point k-mesh for the density of states): 56 s on 16 vCPUs (Intel Xeon).", "Together these used 65 vCPU-minutes."]}}